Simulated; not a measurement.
{"formula": "ZnRhF7", "space_group": "Imma", "property": "magnetic ground state among collinear orders", "method": {"name": "r²SCAN", "program": "dft", "known_error": "On insulators without a U in our tests, it told rightly whether a magnet has a net moment or is an antiferromagnet in 124 of 135, missed measured ordered moments by 0.4 μB on average, and gave an order to 9 of 22 that really have none. Its competing phases and elements may have used any of our builds. Put on one zero, their energies agreed within 0.13 meV per atom in nine of ten, but about one magnetic run in fifty ended in another state."}, "notes": ["The moments are spins alone, and a site's is that within a sphere whose radius is about 0.4 of its atom's shortest bond. That holds only a third to three quarters of a 4d or 5d ion's spin.", "A label such as F2 counts that element's sites, in the structure's order."], "caution": "Some of these results are doubtful; see the notes after them.", "structure": {"cell": {"a": 7.184, "b": 11.175, "c": 6.525}, "sites": [["Zn", "4c", 0.25, 0.25, 0.25], ["Rh", "4a", 0, 0, 0], ["F", "4e", 0, 0.25, 0.3416], ["F", "8h", 0, -0.0271, 0.2739], ["F", "16j", 0.1882, 0.1185, 1.0336]], "relaxed_in": "r²SCAN", "starting_structure": "a calculated one from the Open Quantum Materials Database"}, "values": {"magnetic_order": "antiferromagnetic", "kind_of_order_is_decided_in_this_method": false, "net_moment_μB_per_formula_unit": 0.0, "site_moments_μB": {"Rh": [0.96, -0.96], "F2": [0.24, -0.24], "F3": [0.04, -0.04]}, "list_of_orders": [{"order": "the ground state's order (spins opposed in all of the Rh–Rh pairs at 4.85 Å and none at 5.59 Å)", "energy_meV_per_magnetic_atom": -1.0}, {"order": "spins opposed in all of the Rh–Rh pairs at 4.85 Å and all at 5.59 Å", "energy_meV_per_magnetic_atom": -0.6}, {"order": "spins opposed in half of the Rh–Rh pairs at 4.85 Å and half at 5.59 Å", "energy_meV_per_magnetic_atom": -0.4}, {"order": "spins opposed in half of the Rh–Rh pairs at 4.85 Å and none at 5.59 Å", "energy_meV_per_magnetic_atom": -0.4}, {"order": "parallel spins", "energy_meV_per_magnetic_atom": 0}]}, "ground_state": {"method": "r²SCAN", "program": "dft", "energy_above_hull_meV_per_atom": 0}, "notes_on_the_results": {"notes": ["By their coarse meshes of k-points, the list's energies can be several meV off.", "The crystal's relaxation moved far from the starting structure.", "The magnetic order is undecided, since the lowest states are too close to rank with confidence. One of them has a net moment of 2.0 μB per formula unit, and the values are for another. Spins are opposed in all of the Rh–Rh pairs at 4.85 Å and in none at 5.59 Å. The spins form alternating (100) layers, 3.6 Å apart.", "This is the lowest state found from 13 collinear starts. The list's distances and energies, per Rh, are from rougher runs with fewer k-points, on the structure relaxed from parallel spins. With the full k-points, and relaxed only where that promised a gain, this state lies 1.0 meV per Rh below parallel spins. Relaxing this order promised next to no gain, so its structure is the one to which the parallel start relaxed. The gap depends on the order: in r²SCAN and on the same k-points, another state, with a net moment of 2.0 μB per formula unit, has a gap that is 0.14 eV narrower. The list leaves out further states, from −0.4 up.", "Without a U, the gap in r²SCAN of a compound with moments on an open d shell can be several times too narrow.", "The ground state leaves out spin–orbit coupling, which is strong on Rh, and can change or remove the moments, and with them the order and any gap."]}}